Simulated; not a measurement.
{"formula": "C22H30NiS4", "space_group": "P-1", "property": "spin–orbit splittings at the band edges", "method": {"name": "r²SCAN with spin–orbit coupling", "program": "dft", "known_error": "In our tests on 11 semiconductors with no atom heavier than tellurium, r²SCAN's split-off energies were typically 5% under the measured ones (in Carrier and Wei, arXiv:cond-mat/0403409), while its gaps are usually too narrow, and its spin splittings have had only one test against measurement (Sakano et al., arXiv:1205.3005)."}, "notes": ["The bands, and so the gap, were made self-consistent with spin–orbit coupling, with no atom moved.", "The crystal has an inversion, which with time reversal keeps every level twofold, so no band's spins are split.", "Coordinates of k are in the reciprocal axes of the conventional cell."], "caution": "The crystal's structure or ground state is in some doubt; see the notes after the results.", "values": {"r²SCAN_gap_without_the_coupling_eV": 1.5, "r²SCAN_gap_with_the_coupling_eV": 1.49, "valence_top_at": "zone-boundary point k = (0, 0, 0.5)", "conduction_bottom_at": "zone-boundary point k = (0, 0.5, 0)", "valence_spin_splitting_meV": 0, "valence_spin_splitting_coefficient_α_eV_Å": 0, "conduction_spin_splitting_meV": 0, "conduction_spin_splitting_coefficient_α_eV_Å": 0}, "structure": {"cell": {"a": 7.017, "b": 8.255, "c": 10.366, "alpha": 70.78, "beta": 73.83, "gamma": 90.14}, "sites": [["Ni", "1a", 0, 0, 0], ["C", "2i", 0.0625, 0.4076, 0.8586], ["C", "2i", 0.1382, 0.6423, 0.1552], ["C", "2i", 0.1775, 0.5136, 0.2866], ["C", "2i", 0.2078, 0.8671, 0.4585], ["C", "2i", 0.2449, 0.8162, 0.5902], ["C", "2i", 0.3102, 0.6636, 0.0218], ["C", "2i", 0.3265, 0.9333, 0.1906], ["C", "2i", 0.3552, 0.8661, 0.3366], ["C", "2i", 0.429, 0.7614, 0.6016], ["C", "2i", 0.4245, 0.2415, 0.5193], ["C", "2i", 0.4613, 0.1893, 0.6512], ["H", "2i", 0.0547, 0.5267, 0.8837], ["H", "2i", 0.0547, 0.4965, 0.3833], ["H", "2i", 0.0636, 0.9077, 0.4496], ["H", "2i", 0.1309, 0.8194, 0.6847], ["H", "2i", 0.1779, 0.4332, 0.7564], ["H", "2i", 0.1921, 0.3889, 0.271], ["H", "2i", 0.2882, 0.7625, 0.9284], ["H", "2i", 0.3157, 0.5533, 0.3019], ["H", "2i", 0.28, 0.2825, 0.5122], ["H", "2i", 0.3174, 0.5403, 0.0033], ["H", "2i", 0.3214, 0.0731, 0.1563], ["H", "2i", 0.3468, 0.1889, 0.7465], ["H", "2i", 0.4529, 0.6953, 0.0355], ["H", "2i", 0.4489, 0.906, 0.1116], ["H", "2i", 0.4576, 0.7214, 0.7046], ["S", "2i", 0.09, 0.8518, 0.1826], ["S", "2i", 0.131, 0.24, -0.0011]], "relaxed_in": "r²SCAN+rVV10", "starting_structure": "a measured one from the Crystallography Open Database"}, "ground_state": {"method": "r²SCAN+rVV10", "program": "dft", "energy_above_hull_meV_per_atom": 106, "magnetic_order": "none"}, "notes_on_the_results": {"notes": ["Without the coupling, neither edge is a threefold level that lies clear of the other bands, so no split-off energy is given.", "The remaining notes are on the crystal's structure and ground state.", "In our tests on crystals of molecules, so narrow a gap in r²SCAN+rVV10 was typically 40 to 50% narrower than HSE06's."]}, "run_times": {"this_property": ["r²SCAN single point, 2 runs (57 atoms): 15 s (24 k-points) and 30 s (84 k-points) on 16 vCPUs (Intel Xeon).", "r²SCAN single point with band energies, 3 runs (57 atoms, 24 k-points): from 11 s (bands at 15 k-points) to 21 s (bands at 93 k-points) on 16 vCPUs, summing to 44 s.", "r²SCAN+SOC single point with band energies (57 atoms, 24 k-points, with a search for the band edges over many further k-points): 29 s on 16 vCPUs (Intel Xeon).", "Together these used 31 vCPU-minutes."]}}